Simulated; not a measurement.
{"formula": "(C12H14N2)Br2", "space_group": "P-1", "property": "Bader charges", "method": {"name": "r²SCAN+rVV10, with Bader's analysis of the density", "program": "our DFT code", "known_error": "In our tests on over 100 crystals, our DFT code's and VASP's mean charges of an element differed by 0.01 e in the median, and by about 0.3 e at most, in perchlorates, where our DFT code's match a calculation with all the electrons."}, "notes": ["Sites are numbered by element in the order of the structure's list, and are given only where an element's atoms differ by 0.05 e or more.", "A Bader charge is not an oxidation state: in a salt it's usually smaller, and in an alloy it also counts how the atoms share the space.", "Our own script averages the atoms' charges, and gives any maximum of the density on a bond between two like atoms of a non-metal or metalloid to those atoms.", "The remaining notes are on the crystal's structure and ground state.", "In a crystal of molecules, the gap in r²SCAN+rVV10 was typically 35 to 45% narrower than by G₀W₀ in our tests."], "structure": {"cell": {"a": 5.421, "b": 6.558, "c": 9.623, "alpha": 78.02, "beta": 83.79, "gamma": 69.86}, "sites": [["C", "2i", 0.0227, 0.1107, 0.2038], ["C", "2i", 0.0903, 0.8954, 0.544], ["C", "2i", 0.1485, 0.1769, 0.0797], ["C", "2i", 0.2041, 0.2935, 0.3291], ["C", "2i", 0.3099, 0.3014, 0.0814], ["C", "2i", 0.3391, 0.3589, 0.2078], ["H", "2i", 0.1017, 0.9915, 0.7863], ["H", "2i", 0.1578, 0.7587, 0.4859], ["H", "2i", 0.1238, 0.1331, -0.019], ["H", "2i", 0.2606, 0.926, 0.5745], ["H", "2i", 0.2167, 0.3325, 0.4319], ["H", "2i", 0.4093, 0.3503, -0.0172], ["H", "2i", 0.4591, 0.4583, 0.2164], ["N", "2i", 0.0518, 0.1709, 0.3252], ["Br", "2i", 0.3369, 0.2787, 0.6949]], "relaxed_in": "r²SCAN+rVV10", "starting_structure": "a measured one from the Crystallography Open Database"}, "values": {"mean_charges_e": {"C": 0.21, "H": 0.12, "N": -1.34, "Br": -0.76}, "charges_of_unlike_sites_e": {"C1": 0.44, "C2": 0.32, "C3": 0.03, "C4": 0.47, "C5": -0.01, "C6": 0.02, "H1": 0.16, "H2": 0.11, "H3": 0.1, "H4": 0.09, "H5": 0.17, "H6": 0.1, "H7": 0.13}, "mean_basin_volumes_Å3": {"C": 10.5, "H": 5.8, "N": 10.4, "Br": 41.9}}, "ground_state": {"method": "r²SCAN+rVV10", "program": "our DFT code", "energy_above_hull_meV_per_atom": 214, "magnetic_order": "none"}, "notes_on_the_results": {"notes": ["The remaining notes are on the crystal's structure and ground state.", "Its volume ends 6% smaller than in the measured structure from which it began. The calculation leaves out thermal and zero-point expansion."]}, "run_times": {"this_property": ["Our DFT code, r²SCAN+rVV10 single point with Bader charges (30 atoms, 126 k-points): 21 s on 16 vCPUs (AMD EPYC)."]}}